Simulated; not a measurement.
{"formula": "Ag3SbSe4", "space_group": "Pmn2_1", "property": "point defect", "of": {"defect": "Ag on Sb's site"}, "method": {"name": "r²SCAN+rVV10 supercell at one k-point, searched from several starting structures in PBEsol, corrected for its size, and set against HSE06's band edges", "program": "VASP 6.6.1, with our DFT code for the band edges and the permittivity, and pydefect 0.10.1 for the correction"}, "notes": ["Only the nearest neighbours are listed, so longer bonds may be left out.", "The remaining notes are on the crystal's structure and ground state.", "r²SCAN+rVV10 puts Cu's and Ag's filled d levels too high, so such a compound's gap is typically 0.6 to 1.1 eV too narrow, and can close."], "caution": "Some of these results are doubtful; see the notes after them.", "structure": {"cell": {"a": 8.137, "b": 7.531, "c": 6.805}, "sites": [["Ag", "2a", 0, 0.1641, 0], ["Ag", "4b", 0.203, 0.2804, 0.3669], ["Sb", "2a", 0, 0.8039, 0.3981], ["Se", "2a", 0, 0.0964, 0.5783], ["Se", "2a", 0, 0.8192, 0.0285], ["Se", "4b", 0.2454, 0.6238, 0.5025]], "relaxed_in": "r²SCAN+rVV10", "starting_structure": "a guess, made by putting other elements into another crystal's structure, and relaxing or resizing it with learned potentials"}, "values": {"stable_charges": null, "transition_levels": null, "formation_energy_with_fermi_level_at_valence_band_top_eV": null, "formation_energy_with_fermi_level_in_mid_gap_eV": null}, "ground_state": {"method": "r²SCAN+rVV10", "program": "our DFT code", "energy_above_hull_meV_per_atom": 46, "magnetic_order": "none"}, "notes_on_the_results": {"notes": ["Charges from +4 to −4 were calculated, in a supercell of 48 atoms whose images lie 10.2 Å apart. There, at one mean-value k-point, away from Γ, VASP relaxed 33 defect structures with PBEsol, and then, with r²SCAN+rVV10, the best at each charge that the defect held. A relaxation stops, often at its first step in the second functional, once it is predicted to gain under 4 meV more in the first or 8 meV in the second, and that gain is counted. One that runs out of steps may have up to 50 meV left. The size correction (after Kumagai and Oba) uses a static permittivity of 11.6 to 12.3 by axis, from our DFT code's perturbation theory with r²SCAN. That functional gives this crystal a direct gap of only 0.37 eV, so the permittivity is a rough one, from a coarse k-mesh that avoids the points of high symmetry.", "The band edges are HSE06's, by our DFT code, 0.9 eV apart. Aligned by the mean electrostatic potential, HSE06's valence-band top lies 0.34 eV below r²SCAN+rVV10's, and its conduction-band bottom 0.21 eV above r²SCAN+rVV10's, whose gap is 0.32 eV with the supercell's settings. These values leave out spin–orbit coupling, which hardly changes the ground state's gap. Unless it is said below, a deep level stays put while those edges move, so its depth changes by that edge's shift.", "The defect's levels aren't settled, since at a charge of −3 and −4 the whole cell rearranged. Started from the same rearrangement, the perfect supercell gains nothing that matters in PBEsol, so the rearrangement is the defect's own, and reaches too far for this cell.", "The study goes on without counting those runs of the defect, so none of the numbers below is settled. That leaves no calculated state at a charge of −3 and −4, though one there may be stable. It may lie far lower, so any formation energy below may be far too high, and any charge beyond those that were calculated is a guess. As the Fermi level rises through the gap, the defect's charge goes from 0 to −2. (0/−2) lies 0.62 eV above the valence-band top and 0.25 eV below the conduction-band bottom. It takes more than one electron at once, but there the charge −1 lies 0.02 eV higher, so near that a negative U isn't shown. But one of the defect's orbitals is on the border between those that move with their band edge and those that don't, which leaves its donor level, its acceptor level and its deepest level unsettled.", "At a charge of −2, it has 4 Se at 2.47 to 2.81 Å and 1 Ag at 2.94 Å, where Sb had 4 Se at 2.52 Å, and lies 0.7 Å off the site, and 3 Ag atoms have moved 0.7 Å off their sites. At a charge of 0, it has 4 Se at 2.49 to 2.54 Å, where Sb had 4 Se at 2.52 Å, and lies 0.4 Å off the site.", "Formation energy, not settled: 1.98 eV with the Fermi level in mid-gap (1.98 eV at the valence-band top and 1.47 eV at the conduction-band bottom), under the conditions of growth that favour the defect most, with chemical potentials, counted from the elements at 0 K, of −0.16 eV for Ag and −0.66 eV for Sb, in equilibrium with solid AgSe₂ (structure by analogy), solid Ag₂Se from the Materials Project and solid AgSbSe₂ (structure by analogy). These energies put the crystal 46 meV per atom above its competing phases of other formulas, so it is taken as level with them, which narrows the chemical potentials' range or fixes them.", "At a charge of −2 the defect can capture a hole from the valence-band top, which frees 0.61 eV. Its luminescence isn't settled, since its levels aren't, so these numbers are only for information. The atoms then move, by 18.3 amu^½ Å in mass-weighted distance, and give 0.01 eV to phonons, so the emission peaks at 0.60 eV. They relax too little within the cell for the phonons' energy to be told from noise, but by a classical estimate the band is 0.05 eV wide at half its height at 300 K. As it came, that energy is 20 meV, for a Huang–Rhys factor of 0.5, which is only for information. The two states' parabolas cross 8.9 eV up, which is the classical barrier to capture without light. Any error in HSE06's gap passes into these energies. This capture is at the level (−1/−2), 0.61 eV above the valence-band top and 0.27 eV below the conduction-band bottom. That isn't among the levels above, since the state at a charge of −1 misses being stable by 0.02 eV where it comes nearest. In that state, with one unpaired electron and 51% of the atoms' spin on two Se and one Ag, it has 4 Se at 2.50 to 2.63 Å, where Sb had 4 Se at 2.52 Å, and lies 0.4 Å off the site.", "At a charge of +2, 0, −1, −3 and −4 at least one starting structure didn't settle, or rearranged the whole cell, and is left out. Where Ag has a partly filled d or f shell, its levels are less sure, since r²SCAN misplaces such a shell. That near the conduction-band bottom, and at so high a charge, (0/−2) may not lie in the gap at all, given the error of the correction for the cell's size.", "These further numbers aren't settled. States at a charge of −3 and −4 aren't counted, since the whole cell rearranged. If they are counted, then by r²SCAN+rVV10's own states, at +4, +3, +2, +1, 0, −1, −2, −3 and −4, the uncounted state at a charge of −3 misses being stable by 0.25 eV, and the uncounted state at a charge of −4 misses being stable by 0.48 eV.", "The test by which the rearrangement is called the defect's own counts from a perfect supercell that had already rearranged with no defect. By PBEsol, that cell's atoms had moved by 0.26 Å in the root mean square, and it had fallen by 0.39 eV (8 meV per atom). So at the search's rough settings the crystal itself isn't stable, and the rearrangement may not be the defect's own.", "The remaining notes are on the crystal's structure and ground state.", "The crystal's relaxation moved far from the starting structure.", "The ground state's band edges weren't searched for again with spin–orbit coupling, so its gap with that may be too wide."], "on_the_method": {"known_error": "This sort of defect wasn't checked systematically, but donors' levels deeper than 0.1 eV were 0.4 eV from measured ones on average, and anion vacancies' 0.6 eV; formation energies were 0.5 eV off for Schottky and Frenkel pairs, nearly all in halides, and a like calculation of neutral oxygen vacancies was 0.8 eV off."}}, "run_times": {"this_property": ["Our DFT code, r²SCAN single point, 2 runs (16 atoms): 21 s (24 k-points) and 41 s (96 k-points) on 4 vCPUs (AMD EPYC).", "Our DFT code, r²SCAN single point with band energies (16 atoms, 54 k-points, bands at 63 k-points): 28 s on 16 vCPUs (AMD EPYC).", "Our DFT code, r²SCAN single point with band energies, 2 runs (16 atoms, 54 k-points): 34 s (bands at 9 k-points) and 35 s (bands at 7 k-points) on 4 vCPUs (AMD EPYC).", "Our DFT code, HSE06 single point with band energies (16 atoms, 36 k-points, bands at 2 k-points): 5.0 min on 16 vCPUs (AMD EPYC).", "Our DFT code, HSE06 single point (16 atoms, 36 k-points): 5.2 min on 16 vCPUs (AMD EPYC).", "Our DFT code, r²SCAN single point with band energies (16 atoms, 54 k-points, bands at 4 k-points): 24 s on 4 vCPUs (AMD EPYC).", "Our DFT code, r²SCAN DFPT permittivity and Born charges with their ground state (16 atoms, 24 k-points): 6.6 min on 16 vCPUs (AMD EPYC).", "Our DFT code, r²SCAN DFPT Γ-point phonons with their ground state (16 atoms, 24 k-points): 52 min on 16 vCPUs (AMD EPYC).", "pydefect, finite-size charge corrections, 41 runs: 1 to 4 s each on 4 vCPUs, summing to 91 s.", "Its runs, timed or not, include those on the perfect crystal, and any on an element, but not those behind its hull of competing phases."]}}